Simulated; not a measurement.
{"formula": "CaAu2P", "space_group": "Cm", "property": "optical response and colour of a metal", "method": {"name": "r²SCAN", "program": "dft", "known_error": "In our tests on 21 metals, its reflectance near 633 nm missed the measured one by 4 percentage points in the median, but by 19 to 28 in copper, TiN and AuAl₂, and in an earlier test by 38 in VN."}, "notes": ["The spectrum is that of independent particles, without local fields or spin–orbit coupling. The free electrons' damping isn't calculated, but taken as 0.1 eV. The transitions between bands are smeared by 0.1 eV, and their lifetimes, which would smooth peaks and dips, are left out.", "A reflectance is a flat surface's at normal incidence, and the colour is that of its mirror reflection in daylight. They and ε are means over polarisations. The film is free-standing and has that mean ε, and the sunlight is AM1.5G. The sphere is far smaller than the wavelength, and a value for a range is a mean over photon energy.", "r²SCAN puts the filled d bands of Au too high, so any transitions from them begin too low, in a true metal by some tenths of an eV.", "The lowest plasmon is taken as the first energy at which ε₁ rises through zero with an ε₂ under 2, or under 5 if that zero is sharp. The strongest peak of energy loss can lie far higher. Over 8 eV ε₁ often grazes zero, so the plasmon can be many eV wide, and another zero could have counted. Its energy hasn't been tested against measurement."], "structure": {"cell": {"a": 10.058, "b": 4.32, "c": 4.322, "beta": 112.16}, "sites": [["Ca", "2a", 0, 0, 0], ["Au", "2a", 0.3526, 0, 0.3669], ["Au", "2a", 0.6464, 0, 0.6579], ["P", "2a", 0.7501, 0, 0.247]], "relaxed_in": "r²SCAN", "starting_structure": "a calculated one from the Alexandria database"}, "values": {"unscreened_plasma_energy_of_free_electrons_eV": 3.48, "least_unscreened_plasma_energy_over_polarisations_eV": 2.69, "polarisation_of_plasmon_and_onset": "in the direction in which the crystal conducts best", "lowest_plasmon_eV": 11.64, "interband_onset_eV": null, "reflectance_percent": {"450 nm": 52, "550 nm": 34, "633 nm": 29, "650 nm": 29}, "permittivity_at_633_nm": {"ε1": 10, "ε2": 3.9}, "interband_ε2": {"0.5 eV": 13, "0.75 eV": 7.9, "1 eV": 4.7, "1.25 eV": 3.8, "1.5 eV": 3.8, "2 eV": 3.7, "3 eV": 23, "5 eV": 5.5}, "colour_CIELAB": {"L*": 66, "a*": 0, "b*": -18, "C*": 18}, "sunlight_absorbed_by_an_opaque_piece_percent": 61, "daylight_through_a_10_nm_film_percent": 49, "width_of_hyperbolic_range_eV": 0.07, "absorption_of_a_small_sphere_in_water_um2_per_um3": {"400 to 700 nm": 6.3, "700 to 1350 nm": 8.9}, "mean_interband_ε2_from_800_to_2500_nm": 6.1}, "ground_state": {"method": "r²SCAN", "program": "dft", "energy_above_hull_meV_per_atom": 83, "magnetic_order": "none"}, "notes_on_the_results": {"notes": ["The free electrons' plasma energy is 3.48 eV (4.5 at 48° from a, 3.0 along b and 2.7 at 26° from c). The plasmon is given for light polarised in the direction in which the crystal conducts best. That polarisation's ε₁ first rises through zero at 1.36 eV, but with an ε₂ of 4.8 that is too damped to count as a plasmon. With such a loss a zero counts only if its width is under a fifth of its energy, and this one's width is 0.58 eV. The lowest zero that is sharp, or has little loss, is the plasmon at 11.64 eV.", "Up to 8 eV, the mean ε₂ of the transitions between bands has local peaks of 13 at 0.5 eV and 25 at 2.9 eV. For light polarised in the direction in which the crystal conducts best, the ε₂ of the transitions between bands is already over 1 at 0.3 eV, the lowest energy that is looked at, so no onset is given. A clear window, in which it stays under 1 just above the plasmon, is looked for only where the plasmon lies under 5 eV.", "At 633 nm, by axis, ε is 5.1 + 4.1i at 45° from a, 12 + 3.7i along b and 13 + 3.8i at 23° from c. Depending on the polarisation, the reflectance runs from 22 to 33%, a contrast of 11 points.", "Between 0.5 and 5 eV, a small sphere of it in water absorbs with its most prominent peak at 1.20 eV, where its cross-section for each volume is 12 μm² per μm³ and ε is −3.4 + 5.2i for the polarisation that absorbs most. By 5 eV that cross-section has risen further, to 87. The sphere's plasmon needs ε₁ near −3.5 and a small ε₂.", "From 1.06 eV to 1.13 eV the crystal is hyperbolic: ε₁ is negative for one polarisation and positive for another, and in both larger in size than ε₂. The loss matters least at 1.09 eV, where ε is −6.7 + 5.6i at 53° from a and 5.0 + 4.2i at 31° from c. Its lower end is set by the positive ε₁, and just beyond it ε is 4.4 + 4.5i at 31° from c. Its upper end is set by the negative ε₁, and just beyond it ε is −5.1 + 5.4i at 54° from a."]}, "run_times": {"this_property": ["r²SCAN single point with independent-particle optics (4 atoms, 720 k-points, 360-point k-mesh for the optics, 59 bands, k·p interpolation between the k-points): 56 s on 4 vCPUs (AMD EPYC)."]}}